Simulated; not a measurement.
{"formula": "CuB2O4", "space_group": "I-42d", "property": "the electronic and static permittivities, Born charges and optical vibrations at Γ", "method": {"name": "the dielectric response, starting from the crystal as relaxed in HSEsol", "program": "our DFT code", "run_in": "HSEsol", "as_run": ["Our DFT code calculated the response to a field and the vibrations at Γ by perturbation theory in HSEsol, for the relaxed crystal, in its magnetic order and averaged over that order's domains. The force constants come from a coarser k-mesh than usual, on which soft polar vibrations come out too soft."], "by_quantity": ["birefringence: HSEsol, of the electrons alone, at long wavelengths; in size", "refractive index: HSEsol, of the electrons alone, at long wavelengths"], "in_general": "Perturbation theory gives the electronic permittivity and, except in most magnets, the Born charges. Where it can't take the ground state's functional, another stands in. Harmonic vibrations give the ions' part. Against measurements, r²SCAN's electronic permittivity was typically 5% off (HSE06's 2%), at worst 31% high or 66% low, and the top frequency 3%. Across 120 crystals, r²SCAN's static permittivity was typically 4% off below 20, and 21% above. Our DFT code gives the electrons' response and force constants. A repeat uses VASP. Our own scripts take slopes where runs give only forces or Berry phases, impose symmetry and sum rules, find the modes, and apply Gonze and Lee's formulas."}, "notes": ["Our DFT code calculated the response to a field and the vibrations at Γ by perturbation theory in HSEsol, for the relaxed crystal, in its magnetic order and averaged over that order's domains. The force constants come from a coarser k-mesh than usual, on which soft polar vibrations come out too soft."], "values": {"electronic_permittivity": 3.18, "static_permittivity": 5.7, "refractive_index": 1.782, "birefringence": 0.023, "lowest_optical_vibration_at_Γ_in_cm⁻¹": 114, "highest_vibration_at_Γ_without_the_longitudinal_shift_in_cm⁻¹": 1235, "highest_vibration_at_Γ_with_the_longitudinal_shift_in_cm⁻¹": 1257}, "structure": {"cell": {"a": 11.404, "c": 5.583}, "sites": [["Cu", "4a", 0, 0, 0], ["Cu", "8d", 0.4182, 0.25, 0.125], ["B", "8d", 0.9997, 0.25, 0.125], ["B", "16e", 0.1478, 0.685, 0.4471], ["O", "8d", 0.253, 0.25, 0.125], ["O", "8d", 0.5834, 0.25, 0.125], ["O", "16e", 0.0693, 0.6583, 0.245], ["O", "16e", 0.0741, 0.1883, 0.2986]], "relaxed_in": "HSEsol", "starting_structure": "a measured one from the Crystallography Open Database"}, "notes_on_the_results": {"notes": ["Electronic permittivity ε∞, with the ions held: 3.20 in the plane of a and b and 3.12 along c, with a mean of 3.18. Well below the gap and above the vibrations, the mean gives a refractive index of 1.782, and the birefringence is 0.023, with the lower index for a field along c.", "Born charges in e, as means over directions, with their range over an element's sites: Cu +1.95 to +1.97, B +2.42 to +2.43, O −1.75 to −1.64.", "Static permittivity, with the ions free and the cell held: 5.63 in the plane of a and b and 5.77 along c, with a mean of 5.68. Of the 2.50 that the ions add to the mean, 0.33 comes from the vibration at 972 cm⁻¹ (kinetic energy 53% B and 47% O), 0.29 from that at 952 cm⁻¹ (51% B and 49% O) and 0.28 from that at 1035 cm⁻¹ (78% B and 22% O). The lowest vibration that adds 0.1 or more is at 216 cm⁻¹ (59% O, 28% Cu and 13% B), and adds 0.10. The polar vibrations' mean frequency, weighted by what each adds and taken over inverse squares, is 437 cm⁻¹. That leaves out those under 216 cm⁻¹, which together add only 0.03.", "Optical vibrations at Γ, without the longitudinal shift, run from 114 to 1235 cm⁻¹, and number 123. The lowest one's kinetic energy is 74% Cu and 22% O, and the highest one's 78% B and 22% O. With the field that a long polar wave brings, the highest frequency in any direction is 1257 cm⁻¹, and that vibration's kinetic energy is 67% B and 33% O."]}, "run_times": {"this_calculation": ["Our DFT code, HSEsol DFPT Γ-point phonons with their ground state (42 atoms, 3×3×3 k-mesh, spin-polarised): 3.7 h on 32 vCPUs (AMD EPYC).", "Our DFT code, HSEsol single point (42 atoms, 24 k-points, spin-polarised): 4.5 min on 16 vCPUs (AMD EPYC).", "Our DFT code, HSEsol DFPT permittivity and Born charges with their ground state (42 atoms, 24 k-points, spin-polarised): 31 min on 32 vCPUs (AMD EPYC).", "Together these used 137 vCPU-hours."]}}